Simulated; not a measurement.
{"formula": "TaFe2", "space_group": "P6_3/mmc", "property": "magnetocrystalline anisotropy and orbital moments", "method": {"name": "r²SCAN with spin–orbit coupling, in the projected form, by second variation, summed by tetrahedra, without the spins' canting", "program": "dft", "known_error": "On 20 ferromagnetic metals in our tests, given their measured structures and orders, it had the measured easy direction for 16 and the anisotropy constant within a factor of two for 10, but another order can reverse its sign. r²SCAN has no unique form for spins that can tilt. On 60 random magnets with small cells, in the DFT code but with smearing, older PAW data and coarser k-meshes, the spin–orbit part in its multicollinear form, which we trust less, differed from the projected form's by a median of 21%, and had the other sign for 6."}, "notes": ["The anisotropy field is 2K/M, the magnetic hardness is √(K/μ₀M²), and the bound on the energy product is for a coercivity as large as that field.", "With so heavy an element, second variation can be a third off a self-consistent result.", "The anisotropy is for 0 K, and includes the dipolar energy. We haven't tested the orbital moments against measurements.", "An element's sites are numbered as they come in the structure.", "The remaining notes are on the crystal's structure and ground state.", "r²SCAN can give a metal moments that are too large, or that the real one lacks, and can choose the wrong order."], "values": {"anisotropy_constant_MJ_per_m3": 0.78, "anisotropy_energy_meV_per_magnetic_atom": 0.098, "easy_axis": "c", "direction_is_clear_of_the_k_point_error": true, "anisotropy_field_T": 1.6, "magnetic_hardness_parameter": 0.8, "bound_on_the_energy_product_kJ_per_m3": 306, "spin_magnetisation_T": 1.24, "orbital_moments_μB": {"spins along c": {"Ta": 0.005, "Fe1": 0.077, "Fe2": 0.044}, "spins along a": {"Ta": 0.008, "Fe1": 0.044, "Fe2": 0.059}}}, "structure": {"cell": {"a": 4.863, "c": 7.907}, "sites": [["Ta", "4f", "1/3", "2/3", 0.0578], ["Fe", "2a", 0, 0, 0], ["Fe", "6h", 0.8307, 0.6614, 0.25]], "relaxed_in": "r²SCAN", "starting_structure": "a calculated one from the Materials Project"}, "ground_state": {"method": "r²SCAN", "program": "dft", "energy_above_hull_meV_per_atom": 0, "magnetic_order": "ferromagnetic"}, "notes_on_the_results": {"notes": ["Spin–orbit coupling is added to the collinear state by second variation. In r²SCAN the spin moments within atomic spheres are Ta −0.27, Fe1 2.55, Fe2 2.46 μB.", "The easy axis is c. Spins at right angles to it, along a, cost 0.098 meV per magnetic atom more, so K = 0.78 MJ/m³, to within about 0.10 from the k-points and how they are summed.", "In meV per magnetic atom, the energy along a less that along c is made of +0.071 from spin–orbit coupling in second variation with smearing, +0.026 from removing the smearing and +0.001 from the dipolar fields between the atoms (without a sample's shape). Half the change in each element's spin–orbit energy is Ta +0.081, Fe +0.006. That splits what two elements cause together equally between them, and would add up to the first part if second order were exact.", "Orbital moments are means over a site's atoms, projected on orthogonalised (Löwdin) atomic orbitals, in second variation, and positive where parallel to the atom's spin.", "The dipolar part is summed over the spin density of the run without spin–orbit coupling. It leaves out each atom's field on itself, taking an atom to be all the points that lie nearest to it.", "In its projected form, r²SCAN sees the spin density only along the direction that is being tested, so a tilt of the spins away from that direction has no exchange field. Symmetry lets the spins cant when they lie along some of these directions. The projected form leaves out the energy of that canting, which can exceed the whole anisotropy, and reverse its sign.", "The finest k-mesh has 8,640 points. The directions' energies are summed on it by tetrahedra, which have no smearing but converge more slowly with the k-mesh. The density, the spin and orbital moments and the elements' shares have a Gaussian smearing of 0.1 eV. The PAW data and the cutoff, of 561 eV, are the defaults of the DFT code."]}, "run_times": {"this_property": ["r²SCAN single point (12 atoms, 320 k-points, spin-polarised): 34 s on 4 vCPUs (Intel Xeon).", "NumPy and SciPy, dipolar sum over the spin density: 8 s on 4 vCPUs (Intel Xeon).", "r²SCAN single point with force-theorem magnetic anisotropy, continued from the converged state, 2 runs (12 atoms, 320 k-points, spin-polarised): 5.0 min (2,560-point k-mesh for the non-self-consistent bands) and 9.2 min (8,640-point k-mesh for the non-self-consistent bands) on 4 vCPUs (Intel Xeon).", "Together these used 59 vCPU-minutes."]}}